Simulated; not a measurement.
{"subject": "Diffusion of F as an interstitial along the Σ3 (112)[1-10] symmetric tilt boundary of CoSi2 (fluorite)", "series": ["Interstitials diffusing along the Σ3 (112)[1-10] symmetric tilt boundary of CoSi2 (fluorite), in which the moving element changes", "Diffusion of F as an interstitial along grain boundaries of CoSi2 (fluorite), in which the boundary changes"], "method": "Plane-wave PAW r²SCAN, at a cutoff of 570 eV, with no spin–orbit coupling, zero-point energy, tunnelling or entropy. The periodic cell has 198 sites and one defect, 9.2 Å from its images. Its size is fixed, as are the atoms at its second boundary, 12.1 Å away. The perfect crystal's cell has 96 sites, and meshes that are about as dense. The perfect crystal's lowest form was also relaxed in r²SCAN in a cell of 324 sites. That changes its lowest energy by -0.10 eV in r²SCAN, and the segregation energies count from there. PBEsol and RPBE take r²SCAN's change. The perfect crystal's barriers are still the smaller cell's. A learned potential proposed the defect's forms and the hops between them, some of several atoms at once, within about 4.5 Å of the boundary. An optimiser of ours then relaxed on r²SCAN's forces the forms that might be lowest, and the forms and saddles of the lowest routes, aiming at 0.03 eV/Å, on 4 k-points and with a Gaussian smearing of 0.25 eV. Those runs had no spin. Hops in which atoms pass from site to site in a ring round the cell, or that take an antisite about half its width from the rest of the defect, were left out. Each relaxed hop was traced from end to end, in steps that move no atom by more than about 1 Å, so a short one may have no points but its ends and its top. No frequencies were calculated. Each energy is a single point on 24 k-points, with a search for lower electronic states, extrapolated from a smearing of 0.15 eV. There the program solves a few k-points and interpolates to the rest, and the search's trials take a coarser mesh. The other methods are such single points on r²SCAN's deciding structures, on 24 k-points, scaled to their own volume of CoSi2: PBEsol (510 eV, lengths × 0.9993) and RPBE (510 eV, lengths × 1.0144). Lengths, charges and moments are r²SCAN's. A route is a chain of hops that carries F on without end, at least partly along the named direction, and its migration barrier is its highest point over that defect's lowest form. Each migration barrier counts from the lowest state in its own cell, so where the boundary binds the mover it can have a higher one than the crystal and still carry more.", "known_errors": "In random cases without a gap, a second search, twice as hard and on another potential, changed the easiest direction's value by 0.03 eV on average (2% of the mean value), and by over 0.1 eV in 4 of 32, and the other direction's by 0.02 eV on average (1% of the mean value), and by over 0.1 eV in 3 of 32. In tests, mostly of metals' grain boundaries, a new search in a cell of about twice the area changed the easiest direction's value by 0.15 eV on average (8% of the mean value), and by over 0.1 eV in 7 of 12, and the other direction's by 0.13 eV on average (6% of the mean value), and by over 0.1 eV in 3 of 11. One ordered boundary or interface at 0 K isn't a real one, which is more disordered and has many routes. ", "lab_check": "Too few measurements could be compared to pass or fail our migration barriers in conducting compounds. The mean error of r²SCAN was 1.56 eV for 3 loosely measured activation energies of guests in films of TiN (205% of their size, with all of ours too high). Such measurements disagree widely, and a film may have open gaps between its grains.", "clean_boundary": {"method": "r²SCAN", "crystal": "fluorite", "sigma": 3, "disorientation_deg": 60.0, "energy_J_m2": 0.712, "excess_volume_A": 0.14, "roomiest_hole_radius_A": 2.33, "roomiest_hole_radius_in_the_bulk_A": 2.3, "repeat_in_coincidence_cells": 1, "found_by": "A search of 869 trials on interatomic potentials, ranked by the learned PET-MAD, varied the grains' slide, the boundary's number of atoms and its repeat, at the crystal's composition. r²SCAN relaxed the lowest candidates, and this is the lowest of those that ended soundly, or the simplest that ties with it."}, "doubts": ["Some of these results are doubtful; see the notes after them."], "in_the_perfect_crystal": [{"defect": "F as an interstitial", "searched": {"PET-MAD": {"starts": 27, "forms": 3, "paths": 67}, "r²SCAN": {"forms": 2, "paths": 3, "further_tops_looked_at": 2}}, "forms": [{"form": "A", "F": {"neighbours_A": {"Si": [1.85, 1.86]}, "next_atom_beyond_those_A": 2.7, "Voronoi_volume_A3": 13.8, "Bader_charge_e": -0.99}, "atoms_between_sites": ["Co", "F"], "host_atoms_well_off_their_sites": 1, "over_the_lowest_form_eV": {"r²SCAN": 0.0}}, {"form": "B", "F": {"neighbours_A": {"Si": [1.79, 1.79], "Co": [1.9]}, "next_atom_beyond_those_A": 2.47, "Voronoi_volume_A3": 11.8, "Bader_charge_e": -0.97}, "over_the_lowest_form_eV": {"r²SCAN": 1.11}}], "main_hops": [{"hop": 1, "between_forms": ["B", "B"], "atoms_that_move_A": [["Si", 0.86], ["Si", 0.86]], "Si_at_the_top": {"neighbours_A": {"F": [1.77], "Co": [2.14, 2.14, 2.35], "Si": [2.38, 2.48, 2.48]}, "next_atom_beyond_those_A": 3.07, "Voronoi_volume_A3": 11.4, "Bader_charge_e": 0.92}, "top_over_its_two_ends_eV": {"r²SCAN": [0.15, 0.15]}, "top_over_the_lowest_form_eV": {"r²SCAN": 1.26}}, {"hop": 2, "between_forms": ["B", "B"], "atoms_that_move_A": [["F", 1.57]], "F_at_the_top": {"neighbours_A": {"Si": [1.69], "Co": [1.91]}, "next_atom_beyond_those_A": 2.25, "Voronoi_volume_A3": 11.1, "Bader_charge_e": -0.92}, "top_over_its_two_ends_eV": {"r²SCAN": [0.46, 0.46]}, "top_over_the_lowest_form_eV": {"r²SCAN": 1.57}}], "lowest_route_in_any_direction": {"hops_in_a_repeat": 5, "repeat_A": 3.76, "highest_hop": 2, "migration_barrier_eV": {"r²SCAN": 1.57, "PBEsol": 1.47, "RPBE": 1.36}}}], "at_the_boundary": [{"defect": "F as an interstitial", "searched": {"PET-MAD": {"starts": 113, "forms": 47, "paths": 430}, "r²SCAN": {"forms": 14, "paths": 15, "further_tops_looked_at": 37}}, "forms": [{"form": "A", "F": {"height_A": 0.0, "neighbours_A": {"Si": [1.88, 1.88]}, "next_atom_beyond_those_A": 2.41, "Voronoi_volume_A3": 12.1, "Bader_charge_e": -0.96}, "over_the_lowest_form_eV": {"r²SCAN": 0.0}}, {"form": "B", "F": {"height_A": 1.07, "neighbours_A": {"Si": [1.72, 2.2], "Co": [2.05, 2.17]}, "next_atom_beyond_those_A": 2.87, "Voronoi_volume_A3": 12.4, "Bader_charge_e": -0.92, "moment_muB": 0.03}, "atoms_between_sites": ["F", "Si"], "host_atoms_well_off_their_sites": 1, "over_the_lowest_form_eV": {"r²SCAN": 1.64}}, {"form": "C", "F": {"height_A": 1.81, "neighbours_A": {"Si": [1.8, 1.98], "Co": [1.95]}, "next_atom_beyond_those_A": 2.51, "Voronoi_volume_A3": 12.3, "Bader_charge_e": -0.94}, "atoms_between_sites": ["F", "Si"], "host_atoms_well_off_their_sites": 1, "over_the_lowest_form_eV": {"r²SCAN": 1.79}}, {"form": "D", "F": {"height_A": 1.02, "neighbours_A": {"Si": [1.81, 1.9], "Co": [2.04]}, "next_atom_beyond_those_A": 2.45, "Voronoi_volume_A3": 11.1, "Bader_charge_e": -0.97}, "over_the_lowest_form_eV": {"r²SCAN": 1.92}}, {"form": "E", "F": {"height_A": 1.32, "neighbours_A": {"Si": [1.8, 1.84], "Co": [1.93]}, "next_atom_beyond_those_A": 2.61, "Voronoi_volume_A3": 12.3, "Bader_charge_e": -0.96}, "over_the_lowest_form_eV": {"r²SCAN": 1.94}}, {"form": "F", "F": {"height_A": 1.52, "neighbours_A": {"Si": [1.8, 1.81], "Co": [1.99]}, "next_atom_beyond_those_A": 2.5, "Voronoi_volume_A3": 12.4, "Bader_charge_e": -0.97}, "atoms_between_sites": ["F", "Si"], "over_the_lowest_form_eV": {"r²SCAN": 2.63}}], "main_hops": [{"hop": 1, "between_forms": ["A", "A"], "atoms_that_move_A": [["F", 3.76]], "F_at_the_top": {"height_A": 0.42, "neighbours_A": {"Si": [1.72, 2.07], "Co": [2.03]}, "next_atom_beyond_those_A": 2.59, "Voronoi_volume_A3": 14.1, "Bader_charge_e": -0.96}, "top_over_its_two_ends_eV": {"r²SCAN": [1.0, 1.0]}, "top_over_the_lowest_form_eV": {"r²SCAN": 1.0}}, {"hop": 2, "between_forms": ["E", "D"], "atoms_that_move_A": [["F", 1.52]], "F_at_the_top": {"height_A": 1.3, "neighbours_A": {"Si": [1.77, 2.0], "Co": [1.97]}, "next_atom_beyond_those_A": 2.46, "Voronoi_volume_A3": 11.9, "Bader_charge_e": -0.97}, "top_over_its_two_ends_eV": {"r²SCAN": [0.23, 0.25]}, "top_over_the_lowest_form_eV": {"r²SCAN": 2.17}}, {"hop": 3, "between_forms": ["D", "C"], "atoms_that_move_A": [["F", 1.83], ["Si", 1.03]], "F_at_the_top": {"height_A": 1.32, "neighbours_A": {"Si": [1.74, 1.93]}, "next_atom_beyond_those_A": 2.43, "Voronoi_volume_A3": 11.1, "Bader_charge_e": -0.98}, "top_over_its_two_ends_eV": {"r²SCAN": [0.29, 0.42]}, "top_over_the_lowest_form_eV": {"r²SCAN": 2.21}}, {"hop": 4, "between_forms": ["F", "B"], "atoms_that_move_A": [["F", 1.68]], "F_at_the_top": {"height_A": 1.28, "neighbours_A": {"Si": [1.69, 2.12], "Co": [1.92]}, "next_atom_beyond_those_A": 2.64, "Voronoi_volume_A3": 11.9, "Bader_charge_e": -0.95}, "top_over_its_two_ends_eV": {"r²SCAN": [0.09, 1.08]}, "top_over_the_lowest_form_eV": {"r²SCAN": 2.72}}, {"hop": 5, "between_forms": ["A", "F"], "atoms_that_move_A": [["F", 3.36], ["Si", 0.85]], "F_at_the_top": {"height_A": 1.11, "neighbours_A": {"Si": [1.72, 2.1], "Co": [1.92]}, "next_atom_beyond_those_A": 2.54, "Voronoi_volume_A3": 12.4, "Bader_charge_e": -0.94}, "top_over_its_two_ends_eV": {"r²SCAN": [2.73, 0.09]}, "top_over_the_lowest_form_eV": {"r²SCAN": 2.73}}], "lowest_route_along_[1-10]": {"hops_in_a_repeat": 1, "repeat_A": {"[1-10]": 3.76, "[11-1]": 0.0}, "highest_hop": 1, "migration_barrier_eV": {"r²SCAN": 1.0, "PBEsol": 1.17, "RPBE": 0.95}}, "lowest_route_along_[11-1]": {"hops_in_a_repeat": 6, "repeat_A": {"[1-10]": 0.0, "[11-1]": 9.21}, "highest_hop": 5, "migration_barrier_eV": {"r²SCAN": 2.73, "PBEsol": 2.83, "RPBE": 2.5}}}], "result": {"in the perfect crystal": {"migration_barrier_eV": {"r²SCAN": 1.57, "PBEsol": 1.47, "RPBE": 1.36}}, "along [1-10]": {"migration_barrier_eV": {"r²SCAN": 1.0, "PBEsol": 1.17, "RPBE": 0.95}}, "along [11-1]": {"migration_barrier_eV": {"r²SCAN": 2.73, "PBEsol": 2.83, "RPBE": 2.5}}, "segregation_energy_eV_negative_if_bound": {"r²SCAN": -1.34, "PBEsol": -1.44, "RPBE": -1.31}, "easiest_top_over_the_lowest_state_in_the_perfect_crystal_eV": {"r²SCAN": -0.34, "PBEsol": -0.28, "RPBE": -0.36}, "easiest_direction_less_the_perfect_crystal_eV": {"r²SCAN": -0.57, "PBEsol": -0.3, "RPBE": -0.41}, "agreement": "The methods agree on the sign. In r²SCAN, PBEsol and RPBE the migration barrier is lower along the boundary. They span 0.27 eV, or 47% of the largest.", "with_the_segregation_energy_counted": {"about": "That difference plus the segregation energy is the change in the activation energy of the flux that this defect carries, while it's dilute and in equilibrium with the perfect crystal. A strongly bound one soon fills its sites, and then gains less. Another defect may carry more.", "easiest_direction_less_the_perfect_crystal_eV": {"r²SCAN": -1.92, "PBEsol": -1.74, "RPBE": -1.72}, "agreement": "The methods agree on the sign. In r²SCAN, PBEsol and RPBE that flux has a lower activation energy along the boundary. They span 0.20 eV, or 10% of the largest."}, "log10_rates": {"about": "The common logarithm of (kT/h) exp(−E/kT), per second, with that migration barrier as E. The prefactor is assumed, and entropies and correlation are left out, so it may be off by a few powers of ten. It's for a defect that is already there.", "at_100_C": {"easiest direction": {"r²SCAN": -0.6, "PBEsol": -2.9, "RPBE": 0.1, "spread": 3.0}, "perfect crystal": {"r²SCAN": -8.3, "PBEsol": -7.0, "RPBE": -5.5, "spread": 2.8}}, "at_400_C": {"easiest direction": {"r²SCAN": 5.7, "PBEsol": 4.4, "RPBE": 6.0, "spread": 1.6}, "perfect crystal": {"r²SCAN": 1.4, "PBEsol": 2.1, "RPBE": 3.0, "spread": 1.6}}}}, "structures": {"of": "F as an interstitial, at the boundary, relaxed in r²SCAN", "cell_A": [[11.276, 0.0, 0.0], [0.0, 9.2068, 0.0], [0.0, 0.0, 24.1439]], "boundary_at_z_A": 12.07, "symbols": "Si Co Si Si Si Co Si Co Si Si Co Si Si Si Co Si Co Si Si Co Si Si Si Co Si Co Si Co Si Si Si Co Si Si Si Co Co Si Si Si Si Co Si Co Si Co Si Si Si Si Co Si Si Co Si Co Si Si Co Si Co Si Si Si Co Si Si Co Si Co Si Si Si Si Co Si Co Si Co Si Si Si Si Co Co Si Si Si Co Si Si Si Co Co Si Si Si Si Co Si Co Si Co Si Si Si Si Co Si Si Co Si Co Si Si Co Si Co Si Si Si Co Si Si Co Si Co Si Si Si Si Co Si Co Si Co Si Si Si Si Co Co Si Si Si Co Si Si Si Co Co Si Si Si Si Co Si Co Si Co Si Si Si Si Co Si Si Co Si Co Si Si Co Si Co Si Si Si Co Si Si Co Si Co Si Si Si Si Co Si Co Si Co Si Si Si Si Co F", "lowest_form_A": [[0.94, 2.66, 0.97], [0.94, 4.94, 1.14], [0.94, 7.25, 1.17], [0.94, 2.05, 22.77], [0.94, 6.71, 22.86], [0.94, 4.34, 22.95], [2.82, 5.31, 23.99], [2.82, 7.7, 24.0], [2.82, 0.88, 24.14], [4.7, 2.66, 0.97], [4.7, 4.94, 1.14], [4.7, 7.25, 1.17], [4.7, 2.05, 22.77], [4.7, 6.71, 22.86], [4.7, 4.34, 22.95], [6.58, 5.31, 23.99], [6.58, 7.7, 24.0], [6.58, 0.88, 24.14], [8.46, 2.66, 0.97], [8.46, 4.94, 1.14], [8.46, 7.25, 1.17], [8.46, 2.05, 22.77], [8.46, 6.71, 22.86], [8.46, 4.34, 22.95], [10.34, 5.31, 23.99], [10.34, 7.7, 24.0], [10.34, 0.88, 24.14], [2.82, 1.85, 2.0], [2.82, 8.72, 2.09], [2.82, 4.17, 2.21], [0.94, 1.13, 3.2], [0.94, 8.05, 3.25], [0.94, 5.72, 3.27], [2.82, 2.62, 4.26], [2.82, 7.25, 4.35], [2.82, 4.94, 4.34], [0.95, 1.88, 5.37], [0.94, 8.78, 5.42], [0.94, 4.17, 5.42], [2.82, 1.11, 6.49], [2.82, 5.71, 6.51], [2.82, 8.01, 6.52], [0.96, 2.62, 7.56], [0.94, 4.93, 7.58], [0.94, 7.24, 7.59], [2.82, 1.84, 8.71], [2.82, 8.77, 8.67], [2.82, 4.15, 8.64], [0.92, 1.09, 9.8], [0.9, 5.64, 9.73], [0.92, 7.99, 9.81], [2.82, 7.07, 10.59], [2.82, 2.55, 10.86], [2.82, 4.87, 10.82], [0.94, 4.09, 11.78], [0.81, 1.82, 12.05], [1.06, 8.47, 12.0], [2.82, 6.51, 12.99], [2.82, 4.26, 13.19], [2.82, 2.01, 13.3], [0.94, 7.4, 14.01], [0.9, 0.52, 14.18], [0.96, 5.07, 14.26], [2.82, 8.08, 15.22], [2.82, 1.15, 15.33], [2.82, 3.5, 15.34], [0.94, 6.6, 16.29], [0.94, 4.28, 16.39], [0.93, 1.95, 16.42], [2.82, 7.33, 17.4], [2.82, 0.42, 17.49], [2.82, 5.03, 17.49], [0.94, 8.09, 18.51], [0.94, 3.5, 18.57], [0.94, 1.19, 18.59], [2.82, 6.56, 19.59], [2.82, 4.25, 19.66], [2.82, 1.96, 19.68], [0.94, 7.32, 20.68], [0.94, 0.42, 20.73], [0.94, 5.03, 20.74], [2.82, 8.1, 21.72], [2.82, 3.57, 21.83], [2.82, 1.17, 21.91], [6.58, 1.85, 2.0], [6.58, 8.72, 2.09], [6.58, 4.17, 2.21], [4.7, 1.13, 3.2], [4.7, 8.05, 3.25], [4.7, 5.72, 3.27], [6.57, 2.62, 4.26], [6.58, 7.25, 4.34], [6.58, 4.94, 4.34], [4.69, 1.87, 5.37], [4.7, 8.78, 5.42], [4.7, 4.17, 5.41], [6.57, 1.11, 6.45], [6.57, 5.72, 6.5], [6.58, 8.01, 6.51], [4.68, 2.62, 7.56], [4.7, 4.93, 7.58], [4.7, 7.24, 7.59], [6.56, 1.88, 8.63], [6.56, 8.78, 8.65], [6.59, 4.17, 8.65], [4.71, 1.09, 9.8], [4.74, 5.64, 9.73], [4.71, 7.99, 9.81], [6.58, 7.17, 10.71], [6.61, 2.54, 10.79], [6.65, 4.89, 10.86], [4.7, 4.08, 11.78], [4.82, 1.81, 12.05], [4.57, 8.47, 12.0], [6.58, 6.48, 13.04], [6.51, 4.18, 13.19], [6.71, 1.9, 13.28], [4.7, 7.39, 14.01], [4.73, 0.52, 14.18], [4.68, 5.07, 14.26], [6.57, 8.05, 15.25], [6.6, 1.13, 15.35], [6.58, 3.47, 15.35], [4.7, 6.59, 16.29], [4.7, 4.27, 16.4], [4.7, 1.95, 16.42], [6.57, 7.32, 17.42], [6.58, 0.42, 17.51], [6.58, 5.02, 17.48], [4.69, 8.09, 18.51], [4.7, 3.5, 18.57], [4.7, 1.19, 18.59], [6.58, 6.55, 19.6], [6.58, 4.24, 19.67], [6.58, 1.95, 19.69], [4.7, 7.32, 20.68], [4.7, 0.43, 20.73], [4.7, 5.03, 20.74], [6.58, 8.1, 21.71], [6.58, 3.57, 21.83], [6.58, 1.17, 21.91], [10.34, 1.85, 2.0], [10.34, 8.72, 2.09], [10.34, 4.17, 2.21], [8.46, 1.13, 3.19], [8.46, 8.05, 3.25], [8.46, 5.72, 3.27], [10.34, 2.62, 4.26], [10.33, 7.25, 4.34], [10.34, 4.94, 4.34], [8.46, 1.88, 5.36], [8.46, 8.78, 5.42], [8.46, 4.18, 5.41], [10.34, 1.11, 6.46], [10.34, 5.72, 6.5], [10.33, 8.02, 6.52], [8.46, 2.66, 7.52], [8.46, 4.97, 7.58], [8.46, 7.27, 7.62], [10.35, 1.88, 8.63], [10.35, 8.78, 8.65], [10.33, 4.17, 8.65], [8.45, 1.13, 9.6], [8.45, 5.71, 9.72], [8.45, 8.1, 9.87], [10.33, 7.17, 10.71], [10.3, 2.54, 10.79], [10.26, 4.89, 10.86], [8.46, 3.8, 11.98], [8.45, 1.36, 11.9], [8.45, 8.25, 12.11], [10.33, 6.48, 13.04], [10.4, 4.18, 13.19], [10.19, 1.9, 13.28], [8.45, 7.27, 14.09], [8.45, 0.38, 14.22], [8.46, 4.97, 14.25], [10.34, 8.05, 15.25], [10.31, 1.13, 15.35], [10.33, 3.47, 15.35], [8.46, 6.56, 16.33], [8.46, 4.25, 16.4], [8.46, 1.95, 16.45], [10.34, 7.32, 17.42], [10.33, 0.42, 17.51], [10.33, 5.02, 17.48], [8.46, 8.09, 18.51], [8.46, 3.49, 18.58], [8.46, 1.19, 18.61], [10.34, 6.55, 19.6], [10.34, 4.24, 19.67], [10.34, 1.95, 19.69], [8.46, 7.32, 20.68], [8.46, 0.42, 20.74], [8.46, 5.03, 20.74], [10.34, 8.1, 21.71], [10.34, 3.57, 21.83], [10.34, 1.17, 21.91], [2.82, -0.06, 12.07]], "top_of_the_easiest_route_A": [[0.94, 2.66, 0.97], [0.94, 4.94, 1.14], [0.94, 7.25, 1.17], [0.94, 2.05, 22.77], [0.94, 6.71, 22.86], [0.94, 4.34, 22.95], [2.82, 5.31, 23.99], [2.82, 7.7, 24.0], [2.82, 0.88, 24.14], [4.7, 2.66, 0.97], [4.7, 4.94, 1.14], [4.7, 7.25, 1.17], [4.7, 2.05, 22.77], [4.7, 6.71, 22.86], [4.7, 4.34, 22.95], [6.58, 5.31, 23.99], [6.58, 7.7, 24.0], [6.58, 0.88, 24.14], [8.46, 2.66, 0.97], [8.46, 4.94, 1.14], [8.46, 7.25, 1.17], [8.46, 2.05, 22.77], [8.46, 6.71, 22.86], [8.46, 4.34, 22.95], [10.34, 5.31, 23.99], [10.34, 7.7, 24.0], [10.34, 0.88, 24.14], [2.82, 1.86, 2.0], [2.82, 8.73, 2.09], [2.82, 4.18, 2.2], [0.94, 1.14, 3.19], [0.94, 8.06, 3.24], [0.94, 5.73, 3.26], [2.82, 2.64, 4.25], [2.82, 7.27, 4.34], [2.82, 4.96, 4.34], [0.94, 1.9, 5.34], [0.94, 8.8, 5.4], [0.94, 4.2, 5.4], [2.82, 1.14, 6.44], [2.82, 5.74, 6.49], [2.82, 8.04, 6.51], [0.94, 2.69, 7.51], [0.93, 4.99, 7.57], [0.94, 7.29, 7.59], [2.81, 1.92, 8.61], [2.83, 8.83, 8.66], [2.8, 4.21, 8.64], [0.94, 1.15, 9.62], [0.89, 5.7, 9.71], [0.92, 8.09, 9.82], [2.78, 7.2, 10.66], [2.76, 2.59, 10.78], [2.71, 4.95, 10.84], [0.93, 3.89, 11.94], [0.87, 1.49, 11.93], [0.93, 8.35, 12.06], [2.78, 6.49, 13.03], [2.91, 4.22, 13.18], [2.61, 2.03, 13.28], [0.94, 7.34, 14.06], [0.9, 0.45, 14.18], [0.97, 5.01, 14.26], [2.79, 8.01, 15.27], [2.81, 1.13, 15.3], [2.82, 3.47, 15.36], [0.93, 6.55, 16.33], [0.94, 4.25, 16.4], [0.93, 1.93, 16.43], [2.81, 7.3, 17.44], [2.81, 0.4, 17.49], [2.82, 4.99, 17.51], [0.93, 8.08, 18.52], [0.94, 3.48, 18.58], [0.94, 1.17, 18.6], [2.82, 6.53, 19.61], [2.81, 4.23, 19.68], [2.82, 1.93, 19.68], [0.94, 7.31, 20.69], [0.94, 0.42, 20.73], [0.93, 5.02, 20.74], [2.82, 8.09, 21.72], [2.82, 3.56, 21.84], [2.82, 1.16, 21.92], [6.58, 1.86, 2.0], [6.58, 8.73, 2.09], [6.58, 4.18, 2.2], [4.7, 1.14, 3.19], [4.7, 8.06, 3.24], [4.7, 5.73, 3.26], [6.58, 2.64, 4.25], [6.58, 7.27, 4.34], [6.58, 4.96, 4.34], [4.7, 1.9, 5.36], [4.7, 8.81, 5.41], [4.7, 4.2, 5.41], [6.58, 1.14, 6.45], [6.58, 5.74, 6.49], [6.58, 8.05, 6.51], [4.7, 2.67, 7.54], [4.7, 4.98, 7.58], [4.7, 7.29, 7.58], [6.58, 1.92, 8.62], [6.57, 8.83, 8.65], [6.59, 4.22, 8.65], [4.7, 1.19, 9.74], [4.7, 5.71, 9.7], [4.7, 8.03, 9.82], [6.62, 7.22, 10.67], [6.61, 2.6, 10.79], [6.68, 4.97, 10.85], [4.69, 4.32, 11.7], [4.7, 2.21, 11.93], [4.68, 7.87, 12.05], [6.62, 6.45, 13.04], [6.48, 4.16, 13.16], [6.68, 1.93, 13.24], [4.72, 7.2, 14.16], [4.68, 0.25, 14.53], [4.71, 4.94, 14.35], [6.61, 7.99, 15.28], [6.56, 1.09, 15.29], [6.57, 3.44, 15.34], [4.7, 6.5, 16.39], [4.7, 4.19, 16.46], [4.69, 1.92, 16.45], [6.59, 7.29, 17.44], [6.58, 0.39, 17.49], [6.58, 4.99, 17.51], [4.7, 8.07, 18.52], [4.7, 3.46, 18.62], [4.7, 1.16, 18.6], [6.58, 6.53, 19.62], [6.58, 4.22, 19.69], [6.58, 1.93, 19.69], [4.7, 7.31, 20.69], [4.7, 0.41, 20.74], [4.7, 5.02, 20.74], [6.58, 8.09, 21.72], [6.58, 3.56, 21.84], [6.58, 1.16, 21.92], [10.34, 1.85, 2.0], [10.34, 8.73, 2.09], [10.34, 4.18, 2.2], [8.46, 1.14, 3.19], [8.45, 8.06, 3.24], [8.46, 5.73, 3.26], [10.34, 2.64, 4.24], [10.34, 7.27, 4.34], [10.34, 4.96, 4.33], [8.46, 1.9, 5.34], [8.46, 8.81, 5.4], [8.46, 4.2, 5.4], [10.34, 1.14, 6.43], [10.34, 5.75, 6.48], [10.34, 8.04, 6.5], [8.45, 2.69, 7.51], [8.47, 5.0, 7.57], [8.46, 7.29, 7.59], [10.33, 1.92, 8.59], [10.34, 8.83, 8.62], [10.34, 4.21, 8.65], [8.45, 1.15, 9.63], [8.5, 5.7, 9.71], [8.48, 8.09, 9.82], [10.34, 7.2, 10.7], [10.33, 2.54, 10.77], [10.33, 4.91, 10.87], [8.47, 3.89, 11.93], [8.5, 1.48, 11.92], [8.45, 8.34, 12.06], [10.34, 6.54, 13.02], [10.33, 4.28, 13.22], [10.32, 1.96, 13.26], [8.45, 7.32, 14.06], [8.48, 0.44, 14.18], [8.41, 4.99, 14.26], [10.33, 8.05, 15.26], [10.32, 1.14, 15.33], [10.34, 3.48, 15.34], [8.47, 6.54, 16.33], [8.44, 4.23, 16.4], [8.44, 1.92, 16.43], [10.33, 7.3, 17.42], [10.33, 0.4, 17.5], [10.33, 5.0, 17.49], [8.46, 8.07, 18.52], [8.46, 3.47, 18.57], [8.45, 1.17, 18.59], [10.34, 6.54, 19.6], [10.33, 4.23, 19.67], [10.33, 1.94, 19.68], [8.46, 7.32, 20.69], [8.46, 0.42, 20.73], [8.46, 5.02, 20.74], [10.34, 8.09, 21.72], [10.34, 3.56, 21.84], [10.34, 1.17, 21.91], [4.35, 0.29, 12.49]]}, "notes_on_the_results": {"doubts": ["For F as an interstitial, in the perfect crystal: its lowest form also has Co of the clean cell over 0.7 Å from any site, as when the guest pushes an atom aside or takes its place. Its routes don't pass that form, so its barriers assume equilibrium between the forms, and leaving it may take more."]}, "run_times": ["search for forms and paths on the learned potential PET-MAD, 2 runs (97 to 199 atoms): 3 to 9,607 s each on 16 vCPUs (AMD EPYC).", "r²SCAN relaxations of forms, paths and saddles in the DFT code, 14 runs (199 atoms): 23 to 218 s each on one H100.", "force constants on the learned potential PET-MAD, from which DFT's optimiser starts, 10 runs (199 atoms): 68 to 302 s each on 8 vCPUs (AMD EPYC, Intel Xeon).", "search for forms and paths on the learned potential PET-MAD, 17 runs (97 to 199 atoms): 3 to 4,358 s each on 8 vCPUs (AMD EPYC, Intel Xeon).", "r²SCAN single point, with a search for lower electronic states, in the DFT code, 14 runs (198 to 325 atoms): 48 to 122 s each on one H100.", "PBEsol stresses of the perfect crystal, for its lattice, in the DFT code (3 atoms): 6 s on 16 vCPUs (AMD EPYC).", "PBEsol single point, with a search for lower electronic states, in the DFT code, 5 runs (198 to 199 atoms): 28 to 35 s each on one H100.", "RPBE stresses of the perfect crystal, for its lattice, in the DFT code (3 atoms): 6 s on 16 vCPUs (AMD EPYC).", "RPBE single point, with a search for lower electronic states, in the DFT code, 5 runs (198 to 199 atoms): 28 to 33 s each on one H100.", "r²SCAN relaxations of forms, paths and saddles in the DFT code, 6 runs (97 atoms): 149 to 608 s each on 8 vCPUs (AMD EPYC, AMD EPYC 9755, Intel Xeon).", "r²SCAN single point, with a search for lower electronic states, in the DFT code, 6 runs (96 to 97 atoms): 453 to 739 s each on 8 vCPUs (AMD EPYC, AMD EPYC 9755, Intel Xeon).", "PBEsol single point, with a search for lower electronic states, in the DFT code, 3 runs (96 to 97 atoms): 192 to 308 s each on 8 vCPUs (AMD EPYC).", "RPBE single point, with a search for lower electronic states, in the DFT code, 3 runs (96 to 97 atoms): 239 to 397 s each on 8 vCPUs (AMD EPYC, AMD EPYC 9755).", "r²SCAN relaxation (97 atoms): 46 s on 8 vCPUs (AMD EPYC).", "r²SCAN relaxation (325 atoms): 18 s on one H100."]}